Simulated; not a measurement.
{"fragment": "Ir(CH2CHCH2)", "formula": "IrC3H5", "face": "Ir(211)", "about": "Part of a network of reactions for the thermal atomic layer deposition of Ir on itself. The slab was cut from the crystal at rev-vdW-DF2's lattice (a = 3.859 Å), and is 8.5 Å thick, with its lowest 50% of atoms held. It has (111) terraces three atoms wide, between (100) steps. In rev-vdW-DF2's tests of this slab with Cl, CO and an adatom, a finer k-mesh than the energies' moved an energy of adsorption by up to 0.008 eV (0.4%), a wider cell (where the site was the same) by 0.009 eV (0.5%), and more held layers by 0.02 eV (1.2%), where the percentages are of those energies' mean size.", "method": "Plane-wave PAW DFT. rev-vdW-DF2 made the structures and vibrations, from starts that learned potentials proposed, and r²SCAN+rVV10, optB88-vdW and RPBE are single points on those structures. optB88-vdW is close kin to rev-vdW-DF2, so their agreement shows little, and RPBE has no dispersion, so it binds large fragments too weakly. A star marks what is adsorbed. Each fragment is alone in its cell on a clean face, where a film that grows is crowded and rough. Energies are electronic, with no zero-point energy unless they say so. The slab is Ir72, with its lowest 36 atoms held, in a cell of 1.09 nm² by 25 Å, with a dipole correction. Its k-mesh is 2×2 shifted for structures and 3×3 shifted for energies, which are extrapolated from a Gaussian smearing of 0.2 eV. Each energy had a search for lower electronic states. rev-vdW-DF2's also tested for a magnet, and the other methods have spin only where it found one. Free molecules and solids were relaxed in rev-vdW-DF2 too, in cells and meshes of their own, and each method has one cutoff for them and the slab. Atoms count as bonded within 1.22 times the sum of their covalent radii plus 0.1 Å, and hollows of different stacking aren't told apart. Wavenumbers are with the slab held still, so by the reduced mass the stretch of a bond to one of its atoms is too low, by up to about half where that atom is much the lighter.", "search": "The learned potential PET-MAD relaxed 112 starts, which were made by docking it at random sites. It then tried 64 changes to the lowest. Another learned potential relaxed 144 more starts. DFT relaxed 4 of the proposed structures.", "known_errors": ["Against 9 binding energies of H, O and small molecules on Ru, Rh and Ir, derived from measurements, the mean absolute error was 0.33 eV (29% of the mean size) in rev-vdW-DF2, 0.49 (43%) in r²SCAN+rVV10, 0.33 (29%) in optB88-vdW and 0.29 (25%) in RPBE. In rev-vdW-DF2, all of them were too strong. RPBE's error is mostly that of NH₃ and two alkanes, which it binds too weakly or not at all. In rev-vdW-DF2, 7 differences between them of over 0.2 eV (0.61 on average) were 25% off, and 100% had the right sign. So rev-vdW-DF2 missed our pass mark (0.2 eV and 25%, with differences under 50% off and 85% right in sign). Trends between faces are barely tested. No measured case had a halogen, a precursor or a large ligand, or was on Mo or a compound.", "In all 26 whole reactions that were checked against tabulated enthalpies (of metal halides, carbonyls and RuO₄), all four methods put the way from the gaseous precursor to the film too far uphill, by a mean 1.6 to 1.9 eV a molecule (47% to 57% of the mean size). Their spread doesn't show this error, and how it's shared among the steps is unknown.", "A random 75 early fragments were searched again, about three times as hard and from another seed. In rev-vdW-DF2 that found a state over 0.1 eV lower (3% of a mean formation energy) in 6 of them, by at most 0.8 eV. The larger ones among them had had about 50 to 65 starts on PET-MAD, where later ones have 112."], "first_starts_that_became_something_else_on_PET-MAD": {"IrH(CH2CHCH)*": 11, "IrH(CH2CCH2)*": 4, "Ir(CH2CCH2)* + H*": 1, "IrH(CH2CH)(CH)*": 1, "others": 1}, "formation_energy_eV": {"reaction": "Ir(solid) + 3 CH4(g) → Ir(CH2CHCH2)* + 3.5 H2(g)", "rev-vdW-DF2": 1.52, "r²SCAN+rVV10": 1.59, "optB88-vdW": 1.53, "RPBE": 2.46, "range": "0.94 eV, 53% of their mean size (0.07 eV without RPBE)", "signs": "agree"}, "in_rev-vdW-DF2": {"bonded": "Ir to 5 Ir; C to 1 Ir", "bonds_to_the_slab_Å": {"Ir1–Ir(s)": [2.55, 2.56, 2.64, 2.65, 2.74], "C7–Ir(s)": [2.13]}, "own_bonds_Å": {"Ir1–C2": 2.12, "C2–H3": 1.09, "C2–H4": 1.1, "Ir1–C5": 2.17, "C2–C5": 1.43, "C5–H6": 1.1, "C5–C7": 1.48, "C7–H8": 1.1, "C7–H9": 1.1}, "bader_charge_e": 0.01, "bader_charges_e": {"Ir1": 0.13, "C2": -0.13, "H3": 0.05, "H4": 0.05, "C5": -0.09, "H6": 0.04, "C7": -0.11, "H8": 0.04, "H9": 0.02}, "work_function_eV": {"clean": 5.53, "with_it": 4.88}, "d_band_centre_of_the_bonded_atoms_when_clean_eV": -2.1, "largest_move_of_a_slab_atom_Å": 0.14, "wavenumbers_cm-1": "59 86 110 126 142 176 376 413 456 518 670 714 860 903 917 964 1013 1152 1189 1346 1394 1435 2937 3002 3012 3029 3085", "poses_and_their_eV_above_it_on_the_structures_mesh": [["Ir to 5 Ir; C to 1 Ir", 0.0], ["Ir to 5 Ir", 0.2], ["Ir to 5 Ir", 0.23]], "structure_Å": "Ir1 0.00 0.00 0.76; C2 -0.23 0.71 2.75; H3 0.70 0.68 3.32; H4 -0.72 1.69 2.70; C5 -1.01 -0.48 2.62; H6 -0.59 -1.41 3.02; C7 -2.45 -0.51 2.25; H8 -3.00 -1.37 2.66; H9 -2.97 0.43 2.47; Ir(s) -0.97 1.00 -1.38; Ir(s) 1.22 -0.77 -1.36; Ir(s) 1.51 1.82 -0.63; Ir(s) -0.25 -2.53 0.03; Ir(s) -2.44 -0.79 0.13"}, "run_times": ["a search for a fragment's poses with the learned potential PET-MAD (81 atoms): 958 s on 16 vCPUs (Intel Xeon).", "relaxations with a learned potential, and not DFT (81 atoms): 19 s on one shared H100.", "rev-vdW-DF2 relaxation of a slab, 5 runs (72 to 81 atoms): 37 to 697 s each on 16 vCPUs (AMD EPYC, Intel Xeon).", "rev-vdW-DF2 single point on a slab, with a search for lower electronic states, 3 runs (72 to 81 atoms): 23 to 747 s each on 16 vCPUs (AMD EPYC, Intel Xeon).", "r²SCAN+rVV10 single point on a slab, with a search for lower electronic states, 2 runs (72 to 81 atoms): 120 to 781 s each on 16 vCPUs (AMD EPYC, Intel Xeon).", "optB88-vdW single point on a slab, with a search for lower electronic states, 2 runs (72 to 81 atoms): 48 to 63 s each on 16 vCPUs (AMD EPYC).", "RPBE single point on a slab, with a search for lower electronic states, 2 runs (72 to 81 atoms): 37 to 49 s each on 16 vCPUs (AMD EPYC).", "rev-vdW-DF2 force constants of an adsorbate by finite differences in the DFT code, 2 runs (81 atoms): 635 to 663 s each on 16 vCPUs (AMD EPYC, Intel Xeon)."]}